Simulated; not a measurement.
{"formula": "ZrRhZn", "space_group": "Cmcm", "property": "relaxed structure and formation energy", "method": {"name": "r²SCAN", "program": "dft", "known_error": "On alloys and other crystals with few anions or none in our tests, it missed measured formation enthalpies by 0.05 eV per atom and volumes by 1.5% on average. Its competing phases and elements may have used one too. Put on one zero, their energies agreed within 0.13 meV per atom in nine of ten, but about one magnetic run in fifty ended in another state."}, "notes": ["A learned potential took the relaxation's first steps, and DFT finished it. No distortion of lower symmetry was looked for, except any that an order of spins or orbitals brings, so the crystal may be unstable against one.", "The hull is built from a list of measured and predicted phases of these elements, in the same method. Most of those were relaxed by a learned potential and then loosely by DFT, which in a few left the potential's cell as it was.", "In our tests the cohesive energies of 22 transition metals missed by 0.4 eV per atom on average, and a compound carries its elements' errors in proportion.", "The states at the Fermi level are averaged over about 0.1 eV.", "The formation energy is relative to ω-Zr (lower in r²SCAN than its usual form), fcc Rh and hcp Zn.", "Our list of phases has no other structure of this formula, so none was compared."], "values": {"formation_energy_eV_per_atom": -0.735, "energy_above_hull_meV_per_atom": 0, "cohesive_energy_eV_per_atom": 4.94, "band_gap_eV": 0.0, "states_at_fermi_level_per_eV_per_atom": 0.47, "unenhanced_sommerfeld_coefficient_mJ_per_K2_per_mol_of_atoms": 1.11, "density_g_per_cm3": 8.55, "volume_Å3_per_atom": 16.79, "magnetic_order": "none", "dimensions_of_bonding": 3, "is_polar": false, "nearest_neighbours_Å": {"Zn–Zn": 2.61, "Rh–Zn": 2.64, "Zr–Rh": 2.74}, "neighbours": {"Zr": "5 Rh (2 at 2.74, 2 at 2.80 and 1 at 2.83 Å), 6 Zn (2 at 2.95 and 4 at 3.14 Å) and 4 Zr at 3.43 Å", "Rh": "4 Zn at 2.64 Å and 5 Zr (2 at 2.74, 2 at 2.80 and 1 at 2.83 Å)", "Zn": "2 Zn at 2.61 Å, 4 Rh at 2.64 Å and 6 Zr (2 at 2.95 and 4 at 3.14 Å)"}, "shortest_distances_of_other_pairs_Å": {"Rh–Rh": 3.18}, "lowest_mixture_of_other_formulas": [{"formula": "ZrRh2Zn", "space_group": "Fm-3m", "share_of_atoms": 0.444, "formation_energy_eV_per_atom": -0.848, "structure_is_from": "the Materials Project"}, {"formula": "ZrZn2", "space_group": "Fd-3m", "share_of_atoms": 0.333, "formation_energy_eV_per_atom": -0.374, "structure_is_from": "the Materials Project"}, {"formula": "ZrRh", "space_group": "Pnma", "share_of_atoms": 0.222, "formation_energy_eV_per_atom": -0.871, "structure_is_from": "the Materials Project"}], "energy_above_that_mixture_meV_per_atom": -40}, "structure": {"cell": {"a": 4.224, "b": 9.14, "c": 5.219}, "sites": [["Zr", "4c", 0, 0.2897, 0.25], ["Rh", "4c", 0, 0.5992, 0.25], ["Zn", "4a", 0, 0, 0]], "relaxed_in": "r²SCAN", "before_relaxation": {"source": "a calculated one, made by putting other elements into a structure from the Materials Project or the Crystallography Open Database and relaxing it with the learned potential PET-OMat", "space_group": "Cmcm", "cell": {"a": 4.239, "b": 9.234, "c": 5.23}, "sites": [["Zr", "4c", 0, 0.2898, 0.25], ["Rh", "4c", 0, 0.6025, 0.25], ["Zn", "4a", 0, 0, 0]]}}, "notes_on_the_results": {"notes": ["The relaxed crystal is itself among the listed phases, one from Alexandria.", "No lower state came from starting with parallel or opposed spins."]}, "run_times": {"relaxation_and_ground_state": ["r²SCAN single point, 11 runs: from 7 s (6 atoms, 96 k-points, spin-polarised) to 29 s (12 atoms, 160 k-points, spin-polarised, light settings) on 4 vCPUs (AMD EPYC), summing to 2.8 min.", "r²SCAN single point, 2 runs (12 atoms, spin-polarised, light settings): 16 s (210 k-points) and 21 s (192 k-points) on 16 vCPUs (AMD EPYC).", "r²SCAN relaxation (6 atoms, 384 k-points, 6 steps): 20 s on 4 vCPUs (AMD EPYC).", "r²SCAN single point with band energies (6 atoms, 480 k-points, bands at 357 k-points): 11 s on 16 vCPUs (AMD EPYC).", "Together these used 25 vCPU-minutes."]}}